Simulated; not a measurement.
{"formula": "Pt3In", "space_group": "Pm-3m", "property": "core-level shift in X-ray photoemission", "of": {"line": "Pt 4f", "reference": "platinum, in space group 225"}, "method": {"name": "r²SCAN without spin–orbit coupling, with a core electron lifted to the Fermi level on one atom in a supercell of 32 atoms, and the valence electrons relaxed (ΔSCF). Our own script subtracts the reference crystal's result", "program": "VASP 6.6.1", "known_error": "In our tests on 43 lines of metals it missed the measured shifts by 0.3 eV on average, and Pd's and Pt's in intermetallics were about 0.6 too high."}, "notes": ["A positive shift is a higher binding energy than the reference's. The initial-state part is from the level's depth in the ground state, and the screening part is positive where the hole is screened less well than in the reference. Satellites, vibrations and surfaces are left out.", "The level's depth is from the crystal's own cell, and the screening part from two runs of the supercell with the same settings, with the hole and without. There the hole's atom is a species of its own, and the others may have softer PAW files.", "The reference was calculated at its measured structure."], "caution": "The crystal's structure or ground state is in some doubt; see the notes after the results.", "values": {"binding_energy_from_the_fermi_level_eV": 71.11, "binding_energy_shift_eV": 0.04, "initial_state_part_eV": -0.36, "screening_part_eV": 0.4, "counted_from": "the Fermi level", "reference_counted_from": "the Fermi level"}, "structure": {"cell": {"a": 4.014}, "sites": [["Pt", "3c", 0, 0.5, 0.5], ["In", "1a", 0, 0, 0]], "relaxed_in": "r²SCAN", "starting_structure": "a measured one from the Crystallography Open Database"}, "ground_state": {"method": "r²SCAN", "program": "our DFT code", "energy_above_hull_meV_per_atom": 0, "magnetic_order": "none"}, "notes_on_the_results": {"notes": ["The remaining notes are on the crystal's structure and ground state.", "Learned potentials relaxed some other structures of this formula and put them higher, and DFT didn't calculate them, so one may still be lower."]}, "run_times": {"this_property": ["VASP, r²SCAN ground state with its core levels, 2 runs: 17 s (1 atom, 24×24×24 k-mesh) and 41 s (4 atoms, 3,456 k-points) on 16 vCPUs (AMD EPYC).", "VASP, r²SCAN ΔSCF core-level binding energy from a ground state and a core-hole run, 2 runs: 3.6 min (32 atoms, 54 k-points) and 4.8 min (27 atoms, 4×4×4 k-mesh) on 16 vCPUs (AMD EPYC).", "Together these used 2.5 vCPU-hours.", "Its runs, timed or not, include those on its reference."]}}